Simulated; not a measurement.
{"material": "amorphous SiO₂/largely crystalline HfO₂ with an oxide layer of Ba, at 3.6×10¹⁴ cations/cm²", "family": "thinner and thicker dipole layers between amorphous silica and largely crystalline hafnia", "design": {"dopant": "Ba", "codopant": null, "share": 50, "cations": 4}, "added_cations_1e14_per_cm2": {"Ba": 3.63}, "method": "Learned potentials made this structure. NEP89 quenched the two films, and PET-MAD relaxed them, and then, with every mass set to 25 u, melted the middle of the stack at 5000 K, held it at 3200 K for 4.5 ps, cooled it to 1400 K in 9 ps and then to 100 K, and relaxed it. r²SCAN at 500 eV (PAW, Γ point, dipole correction) then relaxed it for up to 12 steps, towards 0.12 eV/Å. Atoms tagged 0 stayed where the potentials put them, and those tagged 2 moved as one body. The undoped stacks' and crystalline oxides' values were calculated beforehand in the DFT code, with the same PAW files. A threshold shift is the vacuum step of a blank, which is the same stack with a layer of HfO₂, less this stack's. The blank's layer has as many cations as this one. What HSE06 adds to the blank is taken from a blank with eight. No cell was tested for whether bonds still join the silica to the hafnia.", "check_against_measurements": "At this dose the method failed its check. With La, Al and Y, mean shifts from the blank were 0.165 V off, where predicting no shift gives 0.166, though the three came out in the measured order. From the stack with no layer, which wasn't the check's zero, they were 0.05 V off. The measured values were interpolated or scaled from other doses, and the other elements and quantities are unchecked at this one. No measured shift was compared for Ba.", "limits": "There is no silicon channel, gate metal or fixed charge, and the layer was put at the interface by hand. The potentials have no explicit long-range electrostatics. PET-MAD's energies favour large dipoles more than r²SCAN's do, so it probably exaggerates differences between layers. The slab's free faces can set its gap. The melt's height is fixed by an assumed volume for each oxide, which the added thickness mostly repeats.", "note": "This is one small glass. Its step scatters from glass to glass by 0.6 to 1.2 V, depending on the layer, so only the mean of many is a prediction. A state's shares are as the DFT code divides it among the atoms, and another division would give other shares.", "zero_of_the_shifts": "The blank only adds HfO₂ to HfO₂, which should shift nothing, yet its vacuum step lies 0.21 ± 0.05 V from that of the stack with no layer, for an unknown cause. So the zero of these shifts is unsure by about that much, and those from the blank were mostly more negative than the measured ones.", "threshold_shift_of_all_cells_V": {"mean": -0.871, "standard_error": 0.087, "cells": 127, "mean_from_the_stack_with_no_layer": -0.658}, "r2SCAN": {"vacuum_step_hafnia_less_silica_eV": -1.293, "slab_gap_eV": 3.635, "highest_filled_state_shares": {"O": 0.93, "Si": 0.0, "Hf": 0.03, "Ba": 0.03}, "lowest_empty_state_shares": {"O": 0.34, "Si": 0.0, "Hf": 0.53, "Ba": 0.13}, "threshold_shift_V": -0.035, "largest_force_left_eV_per_angstrom": 0.059, "dopants": {"Ba": {"effective_coordination_number": 5.76, "oxygen_bond_angstrom": 2.715, "share_of_its_oxygens_on_Si": 0.36, "share_of_its_oxygens_on_Hf": 0.86}}, "Si_O_Si_bridges": 44, "oxygens_on_one_Si": 8, "O_O_bonds": 0}, "structure_from_the_learned_potentials": {"cell_angstrom": [10.5, 10.5, 28.0], "elements": "O Si O O Si O O O Si O O O Si Si O O Si O O Si Si Si O O O O O O O Si Si O O Si O Si Si O Si O O O O O O O Si O O Si O Si O Si O Si O O O Si O O O Si O O Si Si O O O O O O Hf O O Hf O Hf O Hf O O Hf O O O O O O Hf O O Hf Hf O O Hf O Hf O O O O O O Hf Hf Hf O Hf O Hf Hf O Hf O O O O Hf O O O Hf Hf O O Hf O O O Hf O O Hf O O O Hf O O O Ba Ba O Ba O O O Ba", "tags": "11101001111001111000000001101101110011010000100011111010011010010000101122212222121121212211212111112211211111222112112211221221122212111222122111111111", "positions_angstrom": [[0.71, 8.366, 12.339], [9.7, 8.012, 11.892], [5.896, 6.063, 9.153], [5.727, 4.44, 7.334], [2.158, 8.504, 11.566], [9.86, 3.636, 5.934], [4.069, 10.345, 7.673], [7.338, 7.692, 10.203], [1.67, 3.057, 13.473], [6.991, 3.92, 9.774], [5.946, 7.435, 12.348], [3.89, 1.062, 5.331], [5.192, 7.603, 6.119], [6.128, 0.941, 10.962], [0.872, 5.106, 10.146], [3.228, 5.78, 9.162], [1.683, 6.251, 9.317], [2.062, 2.992, 5.683], [9.553, 6.292, 6.092], [6.739, 4.906, 8.492], [4.602, 10.347, 6.128], [10.162, 10.208, 6.56], [0.714, 2.523, 7.871], [4.682, 3.587, 5.246], [3.867, 2.398, 7.589], [7.596, 1.688, 11.095], [2.179, 2.094, 12.243], [0.279, 1.008, 5.763], [8.956, 2.374, 9.039], [8.414, 8.55, 9.381], [3.622, 2.554, 5.97], [1.822, 7.63, 10.191], [5.389, 1.449, 12.281], [6.002, 8.231, 10.969], [6.201, 0.14, 6.295], [4.479, 6.776, 8.962], [3.828, 4.753, 15.215], [0.559, 1.406, 10.311], [4.22, 1.172, 8.615], [3.098, 1.398, 9.758], [7.399, 4.626, 5.358], [4.439, 8.884, 5.421], [8.222, 4.952, 7.805], [5.248, 6.187, 5.324], [5.603, 1.26, 9.441], [1.017, 6.368, 7.8], [5.783, 4.693, 5.742], [9.318, 7.638, 8.428], [5.728, 1.597, 15.809], [10.466, 4.884, 11.47], [2.282, 10.076, 11.269], [2.046, 1.129, 10.941], [0.649, 2.264, 14.451], [8.778, 4.847, 6.259], [6.252, 9.828, 11.092], [7.301, 9.563, 6.798], [8.658, 9.953, 6.019], [0.862, 4.351, 12.738], [3.238, 8.045, 12.667], [10.303, 7.266, 7.184], [9.205, 3.858, 11.25], [10.142, 0.188, 8.114], [4.367, 7.405, 7.489], [8.185, 2.972, 10.314], [7.586, 9.566, 8.401], [0.325, 8.695, 6.53], [10.347, 1.604, 8.882], [0.586, 2.57, 6.255], [9.741, 6.331, 11.771], [6.732, 8.081, 6.396], [9.444, 8.955, 10.578], [4.645, 7.976, 10.063], [8.504, 9.45, 20.739], [5.005, 6.727, 20.938], [1.506, 8.201, 22.324], [6.655, 2.911, 18.339], [3.247, 1.805, 22.748], [10.252, 0.364, 21.218], [4.998, 4.197, 20.742], [10.252, 5.613, 21.225], [1.081, 0.805, 17.162], [5.007, 8.2, 22.329], [10.303, 3.117, 18.696], [5.549, 9.811, 14.268], [6.753, 0.363, 21.225], [5.175, 7.732, 17.795], [6.751, 1.802, 22.753], [0.055, 9.66, 14.861], [10.255, 9.496, 22.691], [1.503, 6.726, 20.936], [8.049, 7.483, 18.034], [8.486, 2.121, 18.744], [1.502, 1.477, 20.932], [2.806, 0.303, 19.099], [8.499, 2.949, 22.329], [1.219, 9.598, 18.537], [10.102, 0.451, 19.162], [6.768, 7.592, 15.295], [6.426, 1.086, 14.007], [8.887, 9.886, 16.798], [1.499, 2.948, 22.325], [6.758, 9.496, 22.701], [2.679, 5.499, 16.124], [7.766, 5.023, 16.349], [3.255, 7.057, 22.748], [8.644, 8.252, 13.054], [3.729, 8.026, 15.65], [4.885, 4.072, 18.66], [10.052, 0.9, 15.518], [4.932, 7.965, 14.079], [10.252, 1.802, 22.749], [3.253, 5.613, 21.223], [8.504, 6.727, 20.937], [1.54, 2.086, 18.696], [3.446, 6.92, 17.395], [8.502, 1.48, 20.936], [6.963, 3.18, 16.165], [6.387, 5.477, 18.938], [3.257, 9.499, 22.7], [10.256, 7.054, 22.752], [7.254, 0.356, 19.028], [8.6, 9.254, 18.636], [5.01, 9.447, 20.743], [5.003, 1.476, 20.939], [8.664, 2.132, 16.747], [8.506, 8.2, 22.326], [6.752, 5.612, 21.226], [3.493, 5.594, 18.989], [3.258, 2.893, 18.369], [3.252, 0.363, 21.222], [6.743, 4.245, 22.703], [1.509, 9.448, 20.739], [2.979, 3.643, 14.316], [4.999, 2.951, 22.328], [7.158, 3.09, 14.221], [10.299, 8.29, 18.995], [6.67, 6.529, 17.164], [8.494, 4.199, 20.745], [6.757, 7.053, 22.754], [1.5, 4.198, 20.742], [8.619, 8.731, 15.03], [10.245, 4.245, 22.699], [3.248, 4.248, 22.7], [8.293, 0.422, 14.435], [1.445, 7.519, 14.632], [7.517, 5.57, 13.489], [4.973, 4.364, 16.479], [4.971, 10.382, 17.457], [4.701, 5.753, 14.307], [9.592, 7.101, 15.496], [1.913, 8.07, 17.561], [10.114, 5.895, 17.548]]}, "structure_after_r2SCAN": {"cell_angstrom": [10.5, 10.5, 28.0], "elements": "O Si O O Si O O O Si O O O Si Si O O Si O O Si Si Si O O O O O O O Si Si O O Si O Si Si O Si O O O O O O O Si O O Si O Si O Si O Si O O O Si O O O Si O O Si Si O O O O O O Hf O O Hf O Hf O Hf O O Hf O O O O O O Hf O O Hf Hf O O Hf O Hf O O O O O O Hf Hf Hf O Hf O Hf Hf O Hf O O O O Hf O O O Hf Hf O O Hf O O O Hf O O Hf O O O Hf O O O Ba Ba O Ba O O O Ba", "tags": "11101001111001111000000001101101110011010000100011111010011010010000101122212222121121212211212111112211211111222112112211221221122212111222122111111111", "positions_angstrom": [[0.509, 8.511, 12.289], [9.513, 8.082, 11.852], [5.893, 6.06, 9.154], [5.727, 4.44, 7.334], [1.962, 8.538, 11.523], [9.86, 3.636, 5.934], [4.069, 10.345, 7.673], [7.302, 7.681, 10.231], [1.328, 3.024, 13.45], [6.927, 3.875, 9.732], [5.767, 7.459, 12.36], [3.89, 1.062, 5.331], [5.192, 7.603, 6.119], [6.086, 0.938, 10.899], [0.8, 5.149, 10.15], [3.2, 5.822, 9.209], [1.644, 6.27, 9.322], [2.062, 2.992, 5.683], [9.553, 6.292, 6.092], [6.739, 4.906, 8.492], [4.602, 10.347, 6.128], [10.162, 10.208, 6.56], [0.714, 2.523, 7.871], [4.682, 3.587, 5.246], [3.867, 2.398, 7.589], [7.526, 1.708, 11.119], [2.009, 2.076, 12.292], [0.279, 1.008, 5.763], [8.932, 2.336, 9.046], [8.366, 8.529, 9.362], [3.622, 2.554, 5.97], [1.677, 7.678, 10.148], [5.155, 1.467, 12.081], [5.953, 8.245, 10.985], [6.201, 0.14, 6.295], [4.479, 6.776, 8.962], [3.313, 4.812, 15.181], [0.558, 1.418, 10.299], [4.22, 1.172, 8.615], [3.128, 1.416, 9.797], [7.399, 4.626, 5.358], [4.439, 8.884, 5.421], [8.222, 4.952, 7.805], [5.248, 6.187, 5.324], [5.645, 1.226, 9.354], [1.017, 6.368, 7.8], [5.783, 4.693, 5.742], [9.318, 7.638, 8.428], [5.087, 1.629, 15.658], [10.331, 4.95, 11.432], [2.246, 10.089, 11.26], [2.029, 1.149, 10.95], [0.19, 2.26, 14.325], [8.778, 4.847, 6.259], [6.237, 9.838, 11.102], [7.301, 9.563, 6.798], [8.658, 9.953, 6.019], [0.653, 4.374, 12.717], [2.964, 7.961, 12.622], [10.303, 7.266, 7.184], [9.098, 3.911, 11.192], [10.142, 0.188, 8.114], [4.367, 7.405, 7.489], [8.127, 2.953, 10.29], [7.586, 9.566, 8.401], [0.325, 8.695, 6.53], [10.347, 1.604, 8.882], [0.586, 2.57, 6.255], [9.627, 6.401, 11.744], [6.732, 8.081, 6.396], [9.341, 9.038, 10.541], [4.632, 8.001, 10.032], [7.681, 9.453, 20.638], [4.181, 6.73, 20.837], [0.682, 8.205, 22.223], [5.911, 2.908, 18.251], [2.423, 1.809, 22.647], [9.428, 0.368, 21.117], [4.174, 4.201, 20.64], [9.428, 5.617, 21.124], [0.32, 0.92, 17.099], [4.183, 8.204, 22.227], [9.518, 3.156, 18.638], [5.097, 9.803, 14.136], [5.929, 0.366, 21.124], [4.597, 7.784, 17.757], [5.927, 1.806, 22.652], [-0.461, 9.726, 14.908], [9.431, 9.5, 22.59], [0.679, 6.73, 20.835], [7.436, 7.39, 17.98], [7.732, 2.092, 18.65], [0.678, 1.481, 20.831], [2.013, 0.372, 19.019], [7.675, 2.953, 22.228], [0.452, 9.665, 18.419], [9.282, 0.458, 19.063], [6.305, 7.588, 15.248], [5.928, 1.095, 13.921], [8.216, 9.85, 16.714], [0.676, 2.952, 22.224], [5.934, 9.5, 22.6], [2.146, 5.611, 16.014], [7.173, 5.021, 16.302], [2.431, 7.06, 22.647], [8.415, 8.306, 12.968], [3.284, 8.079, 15.575], [4.154, 4.085, 18.575], [9.475, 0.983, 15.418], [4.534, 7.924, 14.019], [9.428, 1.805, 22.648], [2.429, 5.617, 21.122], [7.68, 6.731, 20.836], [0.773, 2.165, 18.661], [2.853, 7.022, 17.346], [7.678, 1.483, 20.835], [6.307, 3.199, 16.09], [5.634, 5.486, 18.874], [2.433, 9.502, 22.598], [9.432, 7.058, 22.651], [6.464, 0.323, 18.894], [7.84, 9.225, 18.535], [4.186, 9.451, 20.642], [4.179, 1.479, 20.838], [7.974, 2.106, 16.662], [7.682, 8.204, 22.225], [5.928, 5.616, 21.125], [2.746, 5.647, 18.874], [2.466, 2.989, 18.282], [2.428, 0.367, 21.121], [5.919, 4.248, 22.601], [0.685, 9.452, 20.637], [2.56, 3.592, 14.386], [4.175, 2.954, 22.226], [6.677, 3.096, 14.175], [9.592, 8.31, 18.855], [6.037, 6.508, 17.1], [7.67, 4.203, 20.643], [5.933, 7.056, 22.652], [0.676, 4.201, 20.641], [8.107, 8.75, 14.944], [9.421, 4.248, 22.598], [2.424, 4.252, 22.598], [7.772, 0.411, 14.327], [0.98, 7.656, 14.6], [7.274, 5.562, 13.515], [4.38, 4.396, 16.45], [4.201, 10.422, 17.279], [4.244, 5.755, 14.274], [9.088, 7.094, 15.366], [1.364, 8.237, 17.462], [9.533, 5.899, 17.433]]}, "run_times": ["melt and quench of 2 cells with the learned potential PET-MAD, 64 runs (152 atoms): 2,449 to 5,325 s each on 4 vCPUs (AMD EPYC, Intel Xeon).", "r²SCAN relaxation, 127 runs (152 atoms): 85 to 1,193 s each on 16 vCPUs (AMD EPYC, Intel Xeon).", "HSE06 single point, 4 runs (152 atoms): 328 to 542 s each on 16 vCPUs (AMD EPYC)."]}